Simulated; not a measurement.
{"formula": "U3Si2C2", "space_group": "I4/mmm", "property": "surface energy and work function", "of": {"face": "(1 0 1)", "termination": "Si, with C at 0.38 Å beneath it as cut"}, "method": {"name": "r²SCAN on a slab", "program": "dft", "known_error": "In our r²SCAN tests on four faces of Fe and Ni, work functions were 0.25 to 1.0 eV too low, and Fe's mean surface energy matched measurement; other magnets' are untested."}, "notes": ["The slab was started in the crystal's magnetic order, and no other was tried at the face.", "Its f electrons can settle in other orbitals than the crystal's, which isn't checked directly. In our tests that moved a metal's surface energy by about 0.1 J/m², and made an oxide's far too high.", "The surface stress is rough: in our test on one face of a metal, it went from 0.8 to 1.9 N/m with the mesh and the thickness.", "The moments are sizes, for each element's outermost atoms, however deep those lie. Each is within a sphere whose radius is about 0.4 of its atom's shortest bond, so a change in that bond at the face changes the value by that alone.", "The cut breaks 24.4 U–Si (3.03 to 3.04 Å), 15.3 U–U (3.62 to 3.71 Å) and 12.2 U–C (2.59 Å) bonds per nm², for the two new faces together.", "The slab is bare and stoichiometric. A learned potential (PET-OMat) chose its cut and starting positions, from which r²SCAN relaxed it. A reconstruction may have been missed, and no other thickness was tried.", "The values leave out spin–orbit coupling.", "The remaining notes are on the crystal's structure and ground state.", "A partly filled 5f shell has several states in r²SCAN, and a calculation can end in one that is up to 0.1 eV per atom above the lowest, with another gap and another ranking of the magnetic orders. In our tests, r²SCAN's volumes for metals with moments on uranium ran from 4% too small to 7% too large. In our tests against measurement, r²SCAN bound uranium's carbides too weakly, by 0.05 to 0.3 eV per atom, and most where they have least carbon.", "DFT can miss strong correlation in the 5f bands of uranium, so the real states at the Fermi level may be quite different.", "r²SCAN can give a metal moments that are too large, or that the real one lacks, and can choose the wrong order."], "caution": "Some of these results are doubtful; see the notes after them.", "values": {"surface_energy_J_per_m2": 1.91, "work_function_eV": 3.38, "tensile_surface_stress_averaged_over_directions_N_per_m": -0.9, "outer_atoms_move_out_from_slab_middle_A": {"Si": -0.23}, "moment_within_spheres_of_topmost_atoms_μB": {"U": 1.83}, "their_moment_within_spheres_in_the_crystal_μB": {"U": 1.49}}, "structure": {"cell": {"a": 3.637, "c": 18.007}, "sites": [["U", "2a", 0, 0, 0], ["U", "4e", 0, 0, 0.1793], ["Si", "4e", 0, 0, 0.41], ["C", "4e", 0, 0, 0.3049]], "relaxed_in": "r²SCAN", "starting_structure": "a calculated one from the Materials Project", "slab": {"atoms": 28, "thickness_A": 14.5, "surface_cell": {"a": 3.57, "b": 9.36, "gamma": 79.0}}}, "ground_state": {"method": "r²SCAN", "program": "dft", "energy_above_hull_meV_per_atom": 0, "magnetic_order": "ferrimagnetic"}, "notes_on_the_results": {"notes": ["Those differ slightly, which adds to the error of any difference between the runs, and can by itself fail a check.", "The final run leaves forces of up to 0.40 eV/Å, so the slab isn't fully relaxed.", "Another cut of this face gives 1.99 J/m².", "The remaining notes are on the crystal's structure and ground state.", "The ground state's moments on uranium are the spins alone, without the orbital moments that spin–orbit coupling brings. The real moments on uranium, and their order, may be quite different, and in many such metals they vanish.", "A distortion to a lower symmetry strains the crystal by up to 2.0%, which is averaged out in the structure that is given.", "Spin–orbit coupling takes the ground state's density of states at the Fermi level from 0.55 to 0.71 per eV per atom. So large a change may come from a sharp peak, and is then unreliable."]}, "run_times": {"this_property": ["The learned potential PET-OMat, first guess at the structure, which DFT may not use (14 atoms): 14 s on 4 vCPUs (Intel Xeon).", "The learned potential PET-OMat, screening and relaxations of candidate slabs, 4 runs: from 62 s (at most 96 atoms, 1 face) to 3.0 min (at most 96 atoms, 10 faces) on 16 vCPUs (AMD EPYC), summing to 7.7 min.", "r²SCAN relaxation in a fixed cell, 5 runs (spin-polarised, cell with vacuum): from 2.2 min (28 atoms, 55 k-points, 7 steps) to 13 min (56 atoms, 16 k-points, 11 steps) on 16 vCPUs (AMD EPYC), summing to 36 min.", "r²SCAN single point, 9 runs (spin-polarised): from 2.2 min (28 atoms, 128 k-points, cell with vacuum) to 7.2 min (28 atoms, 96 k-points, cell with vacuum) on 16 vCPUs (AMD EPYC), summing to 33 min.", "r²SCAN single point, with its SCF unconverged (56 atoms, 48 k-points, spin-polarised, cell with vacuum): 33 min on 16 vCPUs (AMD EPYC).", "r²SCAN single point (56 atoms, 48 k-points, spin-polarised, cell with vacuum): 1.7 h on 32 vCPUs (Intel Xeon).", "Together these used 85 vCPU-hours.", "These runs were for 5 cuts of its faces together."]}}